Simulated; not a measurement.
{"formula": "Zn2TeS", "space_group": "Cm", "property": "point defect", "of": {"defect": "F on Te's site", "site": ["Te", "2a", 0.4256, 0, 0.7915]}, "method": {"name": "DD-RSH-CAM supercell at one k-point, with the atoms held where r²SCAN left them after a search in PBEsol, and corrected for its size", "program": "VASP 6.6.1, with our DFT code for the band gap and the permittivities, and pydefect 0.10.1 for the correction", "known_error": "Seventeen donors' levels were 0.19 eV from measured ones on average, but the six deeper than 0.1 eV were 0.4 off and the worst 1.7."}, "notes": ["Only the nearest neighbours are listed, so longer bonds may be left out.", "The remaining notes are on the crystal's structure and ground state.", "The gap in r²SCAN is typically 20 to 30% too narrow, by our tests."], "values": {"host_band_gap_eV": 2.54, "stable_charges": [1, -1], "transition_levels": [{"charges": "+1/-1", "above_valence_band_eV": 1.79, "below_conduction_band_eV": 0.74}]}, "structure": {"cell": {"a": 13.464, "b": 4.078, "c": 7.037, "beta": 100.39}, "sites": [["Zn", "2a", 0, 0, 0], ["Zn", "2a", 0.2278, 0, 0.748], ["Zn", "2a", 0.4718, 0, 0.4433], ["Zn", "2a", 0.7437, 0, 0.2031], ["Te", "2a", 0.4256, 0, 0.7915], ["Te", "2a", 0.6692, 0, 0.5256], ["S", "2a", 0.1784, 0, 0.0482], ["S", "2a", 0.921, 0, 0.275]], "relaxed_in": "r²SCAN", "starting_structure": "a calculated one from the Alexandria database"}, "ground_state": {"method": "r²SCAN", "program": "our DFT code", "energy_above_hull_meV_per_atom": 50, "magnetic_order": "none"}, "notes_on_the_results": {"notes": ["Charges from +1 to −1 were calculated, in a supercell of 48 atoms whose images lie 10.7 Å apart. There, at one mean-value k-point, away from Γ, VASP relaxed 13 defect structures with PBEsol, and then, with r²SCAN, the best at each charge that the defect held. A relaxation stops, often at its first step in the second functional, once it is predicted to gain under 4 meV more in the first or 8 meV in the second, and that gain is counted. One that runs out of steps may have up to 50 meV left. The size correction (after Kumagai and Oba) uses a static permittivity of 9.8 to 10.2 by axis. Of two sites it is on the one that is lowest at a charge of +1, by 0.10 eV in PBEsol. Its other charges were started only there, and on another site its levels may differ.", "VASP then ran DD-RSH-CAM on three of the defect's structures and on the perfect cell, with the atoms held. Those are the states that were stable in r²SCAN or might become so, and the hybrid hasn't tested any other charge. The valence-band top is the perfect cell's highest level, moved by r²SCAN's step from its k-point to the true top, and the gap of 2.5 eV is DD-RSH-CAM's by our DFT code. These values leave out spin–orbit coupling, which narrows the ground state's gap by 0.10 eV. DD-RSH-CAM's share of exact exchange falls from 100% at short range to 15% at long range, which is the inverse of the crystal's electronic permittivity, and is half way between at 0.4 Å.", "As the Fermi level rises through the gap, the defect's charge goes from +1 to −1. (+1/−1) lies 1.79 eV above the valence-band top and 0.74 eV below the conduction-band bottom. It takes more than one electron at once (negative U), and there the charge 0 lies 0.45 eV higher.", "Counting from the valence-band top, the study from r²SCAN's energies, in HSE06's gap of 2.1 eV, has (+1/−1) at 1.38 eV. That puts (+1/−1) 0.72 eV below HSE06's conduction-band bottom.", "At a charge of +1, it has 2 Zn at 1.99 Å, where Te had 4 Zn at 2.60 to 2.63 Å (of which 2 Zn are now 3.81 Å away), and lies 1.0 Å off the site. At a charge of −1, it has 2 Zn at 1.99 Å, where Te had 4 Zn at 2.60 to 2.63 Å (of which 2 Zn are now 2.90 to 3.34 Å away), and lies 1.1 Å off the site, and one Zn atom has moved 1.5 Å off its site."]}, "run_times": {"this_property": ["Our DFT code, r²SCAN DFPT permittivity and Born charges with their ground state (8 atoms, 80 k-points, 640-point k-mesh for the density and further k-points of its own for the field's response): 1.8 min on 16 vCPUs (AMD EPYC).", "Our DFT code, RPA@r²SCAN dielectric matrix at one q-point with its ground state (8 atoms, 4 k-points, 793 empty bands, 150 eV screening cutoff): 16 s on 16 vCPUs (AMD EPYC).", "Our DFT code, DD-RSH-CAM single point (8 atoms, 64 k-points): 97 s on 16 vCPUs (AMD EPYC).", "Our DFT code, DD-RSH-CAM's screened stand-in single point with band energies (8 atoms, 64 k-points, bands at 1 k-point): 1.7 min on 16 vCPUs (AMD EPYC).", "Our DFT code, r²SCAN single point (8 atoms, 60 k-points): 5 s on 4 vCPUs (Intel Xeon 6975P-C).", "Our DFT code, HSE06 single point with band energies (8 atoms, 64 k-points, bands at 1 k-point): 79 s on 16 vCPUs (AMD EPYC).", "Our DFT code, r²SCAN single point with band energies (8 atoms, 96 k-points, bands at 4 k-points): 18 s on 4 vCPUs (Intel Xeon Platinum 8488C).", "Our DFT code, r²SCAN DFPT Γ-point phonons, permittivity and Born charges with their ground state (8 atoms, 80 k-points, 640-point k-mesh for the density and further k-points of its own for the field's response): 95 s on 16 vCPUs (AMD EPYC).", "pydefect, finite-size charge corrections, 14 runs: 2 to 3 s each on 4 vCPUs (AMD EPYC), summing to 35 s.", "Its runs, timed or not, include those on the perfect crystal, and the semilocal search for the defect's structures."]}}